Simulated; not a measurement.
{"property": "core-level binding energies and their shifts (XPS)", "surface": "hydroxylated monoclinic HfO₂(-111), with 2.3 terminal OH and 2.3 bridging OH per nm²", "species": "What this step leaves on the surface.", "step": "Co-reactant's ligand exchange, on hydroxylated monoclinic HfO₂(-111), with 2.3 terminal OH and 2.3 bridging OH per nm²: first Ti(OiPr)₄ binds at O–H and loses OiPr as iPrOH; and in this step H₂O replaces the grafted group's OiPr with OH, releasing iPrOH", "equation": "O–Ti(OiPr)₃* + H₂O → O–Ti(OH)(OiPr)₂* + iPrOH", "notation": "A star marks what is bound to the surface. The atoms before a grafted atom count the surface's hydrogens that its ligands have taken, and it may be bonded to more. OiPr is isopropoxo.", "molecules": ["Ti(OiPr)₄, tetraisopropoxotitanium (TTIP)", "H₂O, water", "iPrOH, isopropanol"], "structure_from": "r²SCAN+rVV10 in our DFT code relaxed it, after a search with a learned potential. In that functional the step's energy is +0.27 eV, where a negative one is downhill. That doesn't show that the step occurs, and the product may have lower forms.", "series": ["Core levels after a step on several surfaces: first Ti(OiPr)₄ binds at X–H and loses OiPr as iPrOH; and in this step H₂O replaces the grafted group's OiPr with OH, releasing iPrOH, changing the surface", "Core levels after a step on hydroxylated monoclinic HfO₂(-111), with 2.3 terminal OH and 2.3 bridging OH per nm²: first TiL₄ binds at O–H and loses L as HL; and in this step H₂O replaces the grafted group's L with OH, releasing HL, changing the ligand L"], "slab": "The slab was cut from the bulk crystal, with 3 trilayers, of which the lowest is held. Water was split on it, at places that were sought with the learned potential PET-MAD and ranked in r²SCAN+rVV10. Its back has the same ending, which is held too. Here its cell has 81 O, 36 Hf, 26 H, Ti and 6 C in all, on 1.31 nm², which makes 0.76 of the added species per nm². A terminal OH can lean over to bridge two Hf at almost no change of energy, so an adsorbate can move it. On the like face of ZrO₂ every OH is bridging.", "definition": "A binding energy is the energy that takes one electron out of that atom's core shell, with the other electrons relaxed and the nuclei held, as in the main line of an X-ray photoelectron spectrum (XPS). It counts from the clean face's vacuum level, with the substrate's own lines held where they are on the clean face, as spectra are aligned in practice. A measured spectrum counts from the sample's Fermi level, and so lies several eV lower, so it's the distances between the lines here, the substrate's included, that compare with one. A shift is this line less the other, so that a positive one is a higher binding energy. Its initial-state part is the change in the depth of the shell's Kohn–Sham level without a hole, and its final-state part is the rest, which is negative where the hole is better screened. Satellites, multiplets and vibrations are left out.", "method": "Plane-wave PAW DFT in VASP 6.6.1, in r²SCAN, HSE06 and PBEsol, all on that one structure, with a cutoff of 450 eV, real-space projectors, Gaussian smearing of 0.05 eV, the Γ point, and the Coulomb kernel cut off across the vacuum. The PAW files are O, Hf_sv_GW, H, Ti_sv and C. Each energy is the difference of two self-consistent total energies, with and without the hole (ΔSCF). The hole is spherical and has no spin, and the rest of the core is frozen. The runs have no spin. The electron leaves the slab. Our own classical correction turns the thin slab, with a hole in every cell, into a thick solid with one hole. It treats the hole as a charge in a layered dielectric (after Komsa and Pasquarello, Phys. Rev. Lett. 110, 095505, 2013), whose permittivity is the slab's own answer to a field in r²SCAN. With a hole the bands' fillings are held, with few or no empty bands, so VASP's warnings of too few bands and of their order are expected. The energy is minimised until a step gains under 3 meV, or for at most 16 steps (twice, if those still gain over 30), in PBEsol from the ground state's orbitals, and then in each other functional from the last one's. That aims at the state which grows out of the ground state, though where the hole pulls an empty level down, electrons can drift into it. Charges are Bader's, from critic2, and count the hole's own. They're only a rough guide to a shift, since a hole makes its atom's basin swell, and the border between two atoms of one element moves easily. So a species' gain of Bader electrons overstates what the hole draws from the slab, most of all where its atom is bonded to the surface. A bond here is a distance within about 0.4 Å of the sum of two covalent radii.", "scale": "The calculation gives only differences, so each functional is made to match one measured line of each element, which no shift depends on: Ti 2p3/2 at 453.8 eV from the Fermi level in titanium (as given by the X-Ray Data Booklet), with HSE06 made to match r²SCAN on TiCl4 gas instead; O 1s at 539.9 eV in H2O gas (as given by Ozaki et al., 2016); C 1s at 290.84 eV in CH4 gas (as given by Wang and Chong, 2025); Hf 4f7/2 at 14.2 eV from the Fermi level in hafnium (as given by the X-Ray Data Booklet), with HSE06 made to match r²SCAN on HfCl4 gas instead. ", "known_errors": "Our lab check was on OH, water and small molecules on oxides, half of them on TiO₂. r²SCAN missed 14 measured shifts between two lines of one element in one sample by 0.30 eV on average, or 11% of their mean size (HSE06 by 0.31 eV and PBEsol by 0.29 eV), and by 1.1 at most, and had the right sign in 14 of the 14 of 0.2 eV or more. It missed 4 distances between lines of unlike elements by 0.34 eV on average, or 0.16% (HSE06 by 0.26 eV and PBEsol by 0.53 eV), and by 0.5 at most. That met our own marks. It had no case like this one, with such a species on this sort of substrate, so these values' errors may be larger. A transition metal's own line in a compound is less sure: r²SCAN missed 6 measured shifts of Ti, Cr, Fe and Co between gases by 0.45 eV on average, or 18% (HSE06 by 0.30 eV). The scale of Ti and Hf is set in a metallic crystal, and carries over to other materials less well. On such scales r²SCAN's binding energies of gases were off from measurements by -0.1 to +0.1 eV for Sn, -1.2 to -0.3 eV for Ti, -1.1 to -0.3 eV for Cr, +0.3 to +0.4 eV for Fe and +0.2 to +0.9 eV for Co (at most 0.3%), and no other element was tested. A distance between such a line and another element's has that error too, and shifts between like compounds should be surer. On the molecules by which we chose the PAW files, r²SCAN's shifts differed on average from those of all-electron PySCF, whose whole core relaxes, by 0.09 eV for Ti (3%; 3 molecules; 0.10 eV in the final-state part alone), 0.03 eV for O (2%; 8 molecules; 0.05 eV in the final-state part alone), 0.05 eV for C (1%; 10 molecules; 0.03 eV in the final-state part alone) and 0.04 eV for Hf (2%; 3 molecules; 0.25 eV in the final-state part alone). In tests on a few insulators and semiconductors, a line moved by 0.03 eV on average and 0.16 at most with the holes twice as far apart, at the same coverage (21 holes, in PBEsol); by 0.03 eV on average and 0.10 at most with a thicker slab (9 holes, in PBEsol); by 0.01 eV on average and 0.08 at most with a finer k-mesh (15 holes, in PBEsol); by 0.03 eV on average and 0.13 at most with a cutoff of 600 eV and exact projectors (9 holes, in r²SCAN). Between our thin slabs of one compound, the distance of the substrate's own lines from each other varies by up to about 0.4 eV (0.7 in SrTiO₃). No shift of a surface species from a free molecule was checked against measurements, and such a one also has the error of the face's vacuum level. The lines are for this coverage, and include the field of the species in the other cells. In three PBEsol tests outside metals, a quarter of the coverage moved a line by 0.14 to 0.37 eV, or 14 to 27% of the species' change to the vacuum level. A line also depends on its structure: bonds 0.02 Å shorter moved one molecule's Hf 4f by 0.22 eV.", "substrate": {"about": "Its own lines are of a hole on one atom near the clean slab's middle, which is only 5 Å under its outermost atoms, moved by their initial-state shifts to the mean of that element's atoms there.", "binding_energy_eV": {"Hf 4f7/2": {"r²SCAN": 21.33, "HSE06": 21.31, "PBEsol": 20.97}, "O 1s": {"r²SCAN": 535.2, "HSE06": 535.2, "PBEsol": 535.35}}, "standard_deviation_of_those_atoms'_levels_in_r²SCAN_eV": {"Hf": 0.05, "O": 0.21}, "electronic_permittivity_in_the_slab's_middle_in_r²SCAN": 4.5, "change_of_the_vacuum_level_from_the_clean_face's_in_r²SCAN_eV": -0.71}, "lines": [{"line": "Ti 2p3/2", "atom": "Ti1", "which_is": "Ti in C6H15O3Ti, bonded to 3 O, and to 2 O of the surface", "atoms_like_it_with_itself": 1, "bond_lengths_ang": {"O": [1.8, 1.93, 1.98], "surface O": [1.77, 2.05]}, "height_over_the_clean_face's_outermost_heavy_atom_ang": 0.6, "binding_energy_eV": {"r²SCAN": 462.51, "HSE06": 462.69, "PBEsol": 462.15}, "shifts": [{"from": "free Ti(OiPr)4's Ti bonded to 4 O", "eV": {"r²SCAN": 0.22, "HSE06": 0.22, "PBEsol": 0.18}, "initial-state_part_in_r²SCAN_eV": 1.24, "final-state_part_in_r²SCAN_eV": -1.02}], "in_r²SCAN": {"bader_charge_without_and_with_the_hole_e": [2.25, 2.04], "species'_gain_of_bader_electrons_with_the_hole": 0.56, "correction_for_the_hole's_images_already_included_eV": 2.75}}, {"line": "O 1s", "atom": "O2", "which_is": "O in C6H15O3Ti, bonded to H and Ti, and to Hf of the surface", "atoms_like_it_with_itself": 1, "bond_lengths_ang": {"H": [0.96], "Ti": [1.98], "surface Hf": [2.15]}, "height_over_the_clean_face's_outermost_heavy_atom_ang": 0.4, "binding_energy_eV": {"r²SCAN": 537.23, "HSE06": 537.26, "PBEsol": 537.21}, "shifts": [{"from": "the substrate's own line", "eV": {"r²SCAN": 2.03, "HSE06": 2.07, "PBEsol": 1.86}, "initial-state_part_in_r²SCAN_eV": 0.98, "final-state_part_in_r²SCAN_eV": 1.05}, {"from": "free H2O's O bonded to 2 H", "eV": {"r²SCAN": -2.67, "HSE06": -2.63, "PBEsol": -2.69}, "initial-state_part_in_r²SCAN_eV": 0.61, "final-state_part_in_r²SCAN_eV": -3.28}], "in_r²SCAN": {"bader_charge_without_and_with_the_hole_e": [-1.26, -0.81], "species'_gain_of_bader_electrons_with_the_hole": 0.23, "correction_for_the_hole's_images_already_included_eV": 2.67}}, {"line": "C 1s", "atom": "C3", "which_is": "C in C6H15O3Ti, bonded to H, O and 2 C", "atoms_like_it_with_itself": 2, "bond_lengths_ang": {"H": [1.1], "O": [1.45], "C": [1.51, 1.52]}, "height_over_the_clean_face's_outermost_heavy_atom_ang": 1.4, "binding_energy_eV": {"r²SCAN": 291.31, "HSE06": 291.39, "PBEsol": 291.29}, "shifts": [{"from": "free Ti(OiPr)4's C bonded to H, O and 2 C", "eV": {"r²SCAN": -0.44, "HSE06": -0.44, "PBEsol": -0.49}, "initial-state_part_in_r²SCAN_eV": 0.57, "final-state_part_in_r²SCAN_eV": -1.01}], "in_r²SCAN": {"bader_charge_without_and_with_the_hole_e": [0.5, -0.58], "species'_gain_of_bader_electrons_with_the_hole": 0.16, "range_of_the_like_atoms'_initial-state_shifts_from_this_one_eV": [0.0, 0.27], "correction_for_the_hole's_images_already_included_eV": 2.83}}, {"line": "O 1s", "atom": "O4", "which_is": "O in C6H15O3Ti, bonded to C and Ti, and to Hf of the surface", "atoms_like_it_with_itself": 1, "bond_lengths_ang": {"C": [1.45], "Ti": [1.93], "surface Hf": [2.24]}, "height_over_the_clean_face's_outermost_heavy_atom_ang": 0.4, "binding_energy_eV": {"r²SCAN": 536.49, "HSE06": 536.51, "PBEsol": 536.57}, "shifts": [{"from": "the substrate's own line", "eV": {"r²SCAN": 1.29, "HSE06": 1.32, "PBEsol": 1.22}, "initial-state_part_in_r²SCAN_eV": 0.83, "final-state_part_in_r²SCAN_eV": 0.46}, {"from": "free Ti(OiPr)4's O bonded to C and Ti", "eV": {"r²SCAN": 0.17, "HSE06": 0.18, "PBEsol": 0.14}, "initial-state_part_in_r²SCAN_eV": 1.16, "final-state_part_in_r²SCAN_eV": -0.99}], "in_r²SCAN": {"bader_charge_without_and_with_the_hole_e": [-1.21, -0.73], "species'_gain_of_bader_electrons_with_the_hole": 0.24, "correction_for_the_hole's_images_already_included_eV": 2.72}}, {"line": "O 1s", "atom": "O5", "which_is": "O in C6H15O3Ti, bonded to C and Ti", "atoms_like_it_with_itself": 1, "bond_lengths_ang": {"C": [1.41], "Ti": [1.8]}, "height_over_the_clean_face's_outermost_heavy_atom_ang": 2.4, "binding_energy_eV": {"r²SCAN": 536.31, "HSE06": 536.28, "PBEsol": 536.44}, "shifts": [{"from": "the substrate's own line", "eV": {"r²SCAN": 1.1, "HSE06": 1.09, "PBEsol": 1.09}, "initial-state_part_in_r²SCAN_eV": 0.6, "final-state_part_in_r²SCAN_eV": 0.5}, {"from": "free Ti(OiPr)4's O bonded to C and Ti", "eV": {"r²SCAN": -0.02, "HSE06": -0.05, "PBEsol": 0.0}, "initial-state_part_in_r²SCAN_eV": 0.93, "final-state_part_in_r²SCAN_eV": -0.95}], "in_r²SCAN": {"bader_charge_without_and_with_the_hole_e": [-1.16, -0.7], "species'_gain_of_bader_electrons_with_the_hole": 0.28, "correction_for_the_hole's_images_already_included_eV": 2.92}}, {"line": "C 1s", "atom": "C6", "which_is": "C in C6H15O3Ti, bonded to 3 H and C", "atoms_like_it_with_itself": 4, "bond_lengths_ang": {"H": [1.09, 1.09, 1.09], "C": [1.52]}, "height_over_the_clean_face's_outermost_heavy_atom_ang": 2.0, "binding_energy_eV": {"r²SCAN": 289.77, "HSE06": 289.79, "PBEsol": 289.74}, "shifts": [{"from": "free Ti(OiPr)4's C bonded to 3 H and C", "eV": {"r²SCAN": -0.38, "HSE06": -0.38, "PBEsol": -0.43}, "initial-state_part_in_r²SCAN_eV": 0.49, "final-state_part_in_r²SCAN_eV": -0.87}], "in_r²SCAN": {"bader_charge_without_and_with_the_hole_e": [0.06, -1.11], "species'_gain_of_bader_electrons_with_the_hole": 0.13, "range_of_the_like_atoms'_initial-state_shifts_from_this_one_eV": [-0.1, 0.29], "correction_for_the_hole's_images_already_included_eV": 2.9}}, {"line": "Hf 4f7/2", "atom": "Hf7", "which_is": "surface Hf bonded to 6 O, and to O of the species", "atoms_like_it_with_itself": 2, "bond_lengths_ang": {"O": [2.02, 2.08, 2.14, 2.17, 2.22, 2.23], "species O": [2.15]}, "height_over_the_clean_face's_outermost_heavy_atom_ang": -1.6, "binding_energy_eV": {"r²SCAN": 21.46, "HSE06": 21.46, "PBEsol": 21.09}, "shifts": [{"from": "the substrate's own line", "eV": {"r²SCAN": 0.14, "HSE06": 0.15, "PBEsol": 0.12}, "initial-state_part_in_r²SCAN_eV": -0.01, "final-state_part_in_r²SCAN_eV": 0.15}], "in_r²SCAN": {"bader_charge_without_and_with_the_hole_e": [2.68, 2.84], "range_of_the_like_atoms'_initial-state_shifts_from_this_one_eV": [0.0, 0.06], "correction_for_the_hole's_images_already_included_eV": 2.47}}, {"line": "O 1s", "atom": "O8", "which_is": "surface O bonded to 3 Hf, and to Ti of the species", "atoms_like_it_with_itself": 1, "bond_lengths_ang": {"Hf": [2.19, 2.23, 2.23], "species Ti": [2.05]}, "height_over_the_clean_face's_outermost_heavy_atom_ang": -1.3, "binding_energy_eV": {"r²SCAN": 535.12, "HSE06": 535.17, "PBEsol": 535.25}, "shifts": [{"from": "the substrate's own line", "eV": {"r²SCAN": -0.09, "HSE06": -0.03, "PBEsol": -0.1}, "initial-state_part_in_r²SCAN_eV": -0.11, "final-state_part_in_r²SCAN_eV": 0.02}], "in_r²SCAN": {"bader_charge_without_and_with_the_hole_e": [-1.33, -0.82], "correction_for_the_hole's_images_already_included_eV": 2.55}}, {"line": "O 1s", "atom": "O9", "which_is": "surface O bonded to Hf, and to Ti of the species", "atoms_like_it_with_itself": 1, "bond_lengths_ang": {"Hf": [2.08], "species Ti": [1.77]}, "hydrogen_bonds": ["accepted from O, 1.99 Å from the H"], "height_over_the_clean_face's_outermost_heavy_atom_ang": 0.0, "binding_energy_eV": {"r²SCAN": 535.17, "HSE06": 535.18, "PBEsol": 535.27}, "shifts": [{"from": "the substrate's own line", "eV": {"r²SCAN": -0.04, "HSE06": -0.01, "PBEsol": -0.08}, "initial-state_part_in_r²SCAN_eV": 0.07, "final-state_part_in_r²SCAN_eV": -0.11}], "in_r²SCAN": {"bader_charge_without_and_with_the_hole_e": [-1.15, -0.72], "correction_for_the_hole's_images_already_included_eV": 2.67}}], "agreement_of_the_functionals": {"shifts_whose_sign_they_agree_on": 9, "shifts_whose_sign_they_disagree_on": 0, "other_shifts_within_0.1_eV_of_zero_in_one_or_more": 3, "their_mean_span": "0.07 eV, or 9% of the shifts' mean size"}, "clean_face's_top_atoms'_binding_energies_in_r²SCAN_eV": ["O bonded to H and Hf, 0.0 Å deep: 535.96", "Hf bonded to 7 O, 1.9 Å deep: 21.28", "Hf bonded to 7 O, 2.2 Å deep: 21.59", "O bonded to H and 2 Hf, 0.6 Å deep: 536.22", "O bonded to 3 Hf, 1.3 Å deep: 534.75", "O bonded to 3 Hf, 1.2 Å deep: 535.15", "Hf bonded to 6 O, 1.9 Å deep: 21.52", "O bonded to 4 Hf, 2.8 Å deep: 535.51", "O bonded to 3 Hf, 2.0 Å deep: 534.75", "O bonded to 3 Hf, 1.7 Å deep: 535.11", "O bonded to 3 Hf, 3.2 Å deep: 535.19"], "structure": {"about": "In Å, with z along the outward normal. The atoms with lines are numbered, and the rest of the species and the slab's nearest atoms follow.", "cell_ang": [[11.87, 0.0, 0.0], [-4.945, 11.033, 0.0], [0.0, 0.0, 27.0]], "atoms": ["Ti1 0.00 0.00 0.00", "O2 0.69 1.84 -0.23", "C3 1.06 -2.77 0.75", "O4 0.84 -1.72 -0.22", "O5 -0.20 0.17 1.78", "C6 -0.25 -3.19 1.39", "Hf7 1.44 2.09 -2.23", "O8 0.51 0.07 -1.98", "O9 -1.66 -0.03 -0.61", "C -2.34 0.30 2.84", "C -0.86 0.62 2.94", "C -0.20 0.01 4.17", "H -2.76 0.72 1.93", "H -2.49 -0.78 2.82", "H -2.88 0.71 3.70", "H -0.73 1.72 2.99", "H 0.86 0.25 4.20", "H -0.67 0.38 5.08", "H -0.31 -1.08 4.14", "C 2.11 -2.32 1.75", "H -0.08 -4.04 2.05", "H -0.66 -2.37 1.99", "H -0.97 -3.48 0.63", "H 1.48 -3.61 0.18", "H 1.73 -1.48 2.33", "H 3.01 -2.02 1.22", "H 2.36 -3.13 2.43", "H 0.46 2.58 0.33", "H -2.62 -1.75 -0.85", "O 2.70 3.62 -2.60", "O 2.42 1.05 -3.75", "Hf -1.59 0.47 -2.63", "O -0.34 2.07 -3.41", "O 3.20 1.23 -1.30", "Hf 0.94 -2.02 -2.44", "O 0.36 3.98 -1.83", "O 3.81 -3.87 -0.64", "O -0.33 -3.63 -1.83", "H 3.00 -5.39 -0.89", "O -1.13 -1.52 -3.23", "H 3.70 1.94 -0.83", "O -3.55 -0.08 -2.58", "O 2.05 -3.80 -2.56", "H 4.64 -3.92 -0.16", "O 2.96 -1.41 -2.38", "O -3.14 -2.46 -1.26", "O 2.47 -6.15 -1.26", "O -2.66 2.30 -2.38", "Hf 0.78 -5.41 -2.33", "Hf 4.15 0.20 -2.87", "Hf 1.60 5.46 -2.59", "O 0.98 -2.20 -4.49"]}, "run_times": ["the ground state of a slab in VASP, in PBEsol and then r²SCAN and then HSE06, with its answer to a field (150 atoms): 4,952 s on 16 vCPUs (Intel Xeon).", "a core hole of a slab in VASP, in PBEsol and then r²SCAN and then HSE06, 9 runs (150 atoms): 2,791 to 4,900 s each on 16 vCPUs (AMD EPYC)."]}